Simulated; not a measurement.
{"formula": "NaCuI2Br6", "space_group": "P-1", "property": "spin–orbit splittings at the band edges", "method": {"name": "r²SCAN with spin–orbit coupling", "program": "dft", "known_error": "In our tests on 11 semiconductors with no atom heavier than tellurium, r²SCAN's split-off energies were typically 5% under the measured ones (in Carrier and Wei, arXiv:cond-mat/0403409), while its gaps are usually too narrow, and its spin splittings have had only one test against measurement (Sakano et al., arXiv:1205.3005)."}, "notes": ["The bands, and so the gap, were made self-consistent with spin–orbit coupling, with no atom moved.", "The remaining notes are on the crystal's structure and ground state.", "r²SCAN+rVV10 puts Cu's and Ag's filled d levels too high, so such a compound's gap is typically 1 to 2 eV too narrow, and can close.", "With spin–orbit coupling a gap in r²SCAN+rVV10 is usually too narrow, so it needn't be nearer the real one than the gap without."], "structure": {"cell": {"a": 6.196, "b": 7.287, "c": 8.117, "alpha": 104.32, "beta": 111.33, "gamma": 102.51}, "sites": [["Na", "1a", 0, 0, 0], ["Cu", "1g", 0, 0.5, 0.5], ["I", "2i", 0.3273, 0.7387, 0.1654], ["Br", "2i", 0.125, 0.7831, 0.4177], ["Br", "2i", 0.1926, 0.3135, 0.3647], ["Br", "2i", 0.498, 0.2745, 0.0883]], "relaxed_in": "r²SCAN+rVV10", "starting_structure": "a calculated one from the Alexandria database"}, "values": {"r²SCAN_gap_without_the_coupling_eV": 0.1, "r²SCAN_gap_with_the_coupling_eV": 0.0}, "ground_state": {"method": "r²SCAN+rVV10", "program": "dft", "energy_above_hull_meV_per_atom": 75, "magnetic_order": "none"}, "notes_on_the_results": {"notes": ["With the coupling any gap is under 0.05 eV in this functional, so there are no band edges to tell of.", "HSE06 with the coupling keeps a gap, of 0.36 eV.", "The remaining notes are on the crystal's structure and ground state.", "The crystal's relaxation began in space group P1 with 10 atoms in the primitive cell, and ended within 0.03 Å of the higher symmetry of space group P-1.", "Spin–orbit coupling takes the ground state's density of states at the Fermi level from 0.00 to 0.22 per eV per atom."]}, "run_times": {"this_property": ["r²SCAN single point (10 atoms, 36 k-points): 8 s on 4 vCPUs (AMD EPYC).", "r²SCAN single point (10 atoms, 150 k-points): 18 s on 16 vCPUs (Intel Xeon).", "r²SCAN single point with band energies, 3 runs (10 atoms, 80 k-points): from 6 s (bands at 30 k-points) to 13 s (bands at 100 k-points) on 16 vCPUs (AMD EPYC), summing to 31 s.", "r²SCAN+SOC single point with band energies (10 atoms, 60 k-points, with a search for the band edges over many further k-points): 13 s on 16 vCPUs (AMD EPYC).", "Together these used 17 vCPU-minutes."]}}